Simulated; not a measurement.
{"formula": "Ca8N4Se", "space_group": "F-43m", "property": "relaxed structure and formation energy", "method": {"name": "r²SCAN", "program": "dft", "known_error": "On compounds other than oxides and halides in our tests, it missed measured formation enthalpies by 0.06 eV per atom and volumes by 1.6% on average. Its competing phases and elements may have used one too. Put on one zero, their energies agreed within 0.13 meV per atom in nine of ten, but about one magnetic run in fifty ended in another state."}, "notes": ["A learned potential took the relaxation's first steps, and DFT finished it. No distortion of lower symmetry was looked for, except any that an order of spins or orbitals brings, so the crystal may be unstable against one.", "The hull is built from a list of measured and predicted phases of these elements, in the same method. Most of those were relaxed by a learned potential and then loosely by DFT, which in a few left the potential's cell as it was.", "A label such as Ca1 counts that element's sites, in the structure's order.", "The formation energy is relative to fcc Ca, N₂ molecules and trigonal Se.", "Our list of phases has no other structure of this formula, so none was compared."], "values": {"formation_energy_eV_per_atom": -1.065, "energy_above_hull_meV_per_atom": 82, "cohesive_energy_eV_per_atom": 4.02, "band_gap_eV": 0.98, "gap_is_direct": true, "least_direct_gap_eV": 0.98, "density_g_per_cm3": 2.53, "volume_Å3_per_atom": 23.02, "magnetic_order": "none", "dimensions_of_bonding": 3, "is_polar": false, "nearest_neighbours_Å": {"Ca–N": 2.46, "Ca–Se": 2.7}, "neighbours": {"Ca1": "3 N at 2.46 Å and 1 Se at 2.70 Å [CaN₃Se tetrahedron, angles 101 to 117°]", "Ca2": "3 N at 2.47 Å [CaN₃, with angles of 98°]", "N": "6 Ca (3 at 2.46 and 3 at 2.47 Å)", "Se": "4 Ca at 2.70 Å"}, "shortest_distances_of_other_pairs_Å": {"Ca–Ca": 3.1}, "lowest_mixture_of_other_formulas": [{"formula": "Ca2N", "space_group": "R-3m", "share_of_atoms": 0.462, "formation_energy_eV_per_atom": -0.897, "structure_is_from": "the Materials Project"}, {"formula": "Ca6N2Se3", "space_group": "R-3c", "share_of_atoms": 0.282, "formation_energy_eV_per_atom": -1.735, "structure_is_by_analogy": true}, {"formula": "Ca3N2", "space_group": "Ia-3", "share_of_atoms": 0.256, "formation_energy_eV_per_atom": -0.953, "structure_is_from": "the Materials Project"}], "energy_above_that_mixture_meV_per_atom": 82}, "structure": {"cell": {"a": 10.618}, "sites": [["Ca", "16e", 0.1467, 0.1467, 0.1467], ["Ca", "16e", 0.6078, 0.6078, 0.6078], ["N", "16e", 0.3759, 0.3759, 0.3759], ["Se", "4a", 0, 0, 0]], "relaxed_in": "r²SCAN", "before_relaxation": {"source": "a calculated one from the Alexandria database", "space_group": "F-43m", "cell": {"a": 10.672}, "sites": [["Ca", "16e", 0.1465, 0.1465, 0.1465], ["Ca", "16e", 0.608, 0.608, 0.608], ["N", "16e", 0.376, 0.376, 0.376], ["Se", "4a", 0, 0, 0]]}}, "notes_on_the_results": {"notes": ["Through its 3 N and 1 Se, Ca1 shares edges with 3 Ca, and corners with 12 Ca (Ca–N/Se–Ca 100 to 178°). Through its 3 N, Ca2 shares edges with 3 Ca, and corners with 9 Ca (Ca–N–Ca 100 to 178°).", "No moments survive from a start with parallel spins.", "The band gap is direct, at L.", "At its size, the gap in r²SCAN is typically 20 to 40% too narrow, by our tests, and can be under half the real one."]}, "run_times": {"relaxation_and_ground_state": ["The learned potential PET-MAD, first guess at the structure, which DFT may not use (13 atoms): 19 s on 4 vCPUs (AMD EPYC).", "r²SCAN single point, 2 runs (13 atoms): 12 s (5×5×5 k-mesh) and 13 s (3×3×3 k-mesh, spin-polarised) on 4 vCPUs (AMD EPYC).", "r²SCAN relaxation (13 atoms, 3×3×3 k-mesh, 5 steps): 16 s on 4 vCPUs (AMD EPYC).", "r²SCAN single point with band energies, 2 runs (13 atoms, 3×3×3 k-mesh): 8 s (bands at 4 k-points) and 15 s (bands at 22 k-points) on 4 vCPUs (AMD EPYC).", "Together these used 5.5 vCPU-minutes."]}}